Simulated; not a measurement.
{"material": "amorphous SiO₂/largely crystalline HfO₂ with an oxide layer of 75% U and 25% Al", "family": "dipole layers between amorphous silica and largely crystalline hafnia", "design": {"dopant": "U", "codopant": "Al", "share": 25}, "added_cations_1e14_per_cm2": {"Al": 1.81, "U": 5.44}, "method": "Learned potentials made this structure. NEP89 quenched the two films, and PET-MAD relaxed them, and then, with every mass set to 25 u, melted the middle of the stack at 5000 K, held it at 3200 K for 4.5 ps, cooled it to 1400 K in 9 ps and then to 100 K, and relaxed it. r²SCAN at 500 eV (PAW, Γ point, dipole correction) then relaxed it for up to 12 steps, towards 0.12 eV/Å. Atoms tagged 0 stayed where the potentials put them, and those tagged 2 moved as one body. The undoped stacks' and crystalline oxides' values were calculated beforehand in the DFT code, with the same PAW files. A threshold shift is the vacuum step of a blank, which is the same stack with a layer of HfO₂, less this stack's.", "check_against_measurements": "This method missed its check: for six elements, differences between mean shifts were 0.32 V off, where 0.25 was allowed and predicting no change gives 0.44. That supports a large change's direction, and not its size. The other quantities are unchecked. Measured with Al alone, in other stacks: +40 mV for each 10¹⁴/cm² (Suarez-Segovia et al., IEEE Electron Device Letters), and +0.12 V for 0.56 nm of its oxide (Zheng et al., IEEE Transactions on Electron Devices, 2022). No measured shift was compared for U.", "limits": "There is no silicon channel, gate metal or fixed charge, and the layer was put at the interface by hand. The potentials have no explicit long-range electrostatics. PET-MAD's energies favour large dipoles more than r²SCAN's do, so it probably exaggerates differences between layers. The slab's free faces can set its gap. The melt's height is fixed by an assumed volume for each oxide, which the added thickness mostly repeats.", "note": "This is one small glass. Its step scatters from glass to glass by 0.6 to 1.2 V, depending on the layer, so only the mean of many is a prediction. A state's shares are as the DFT code divides it among the atoms, and another division would give other shares.", "zero_of_the_shifts": "The blank only adds HfO₂ to HfO₂, which should shift nothing, yet its vacuum step lies 0.26 ± 0.05 V from that of the stack with no layer, for an unknown cause. So the zero of these shifts is unsure by about that much, and those from the blank were mostly more negative than the measured ones. This layer's mean shift is negative from the blank and positive from the stack with no layer, so the calculation doesn't show which way it moves a threshold.", "threshold_shift_of_all_cells_V": {"mean": -0.113, "standard_error": 0.063, "cells": 118, "mean_from_the_stack_with_no_layer": 0.161}, "r2SCAN": {"vacuum_step_hafnia_less_silica_eV": 0.079, "slab_gap_eV": 0.529, "highest_filled_state_shares": {"Si": 0.0, "O": 0.96, "Hf": 0.04, "U": 0.0, "Al": 0.0}, "lowest_empty_state_shares": {"Si": 0.0, "O": 0.1, "Hf": 0.0, "U": 0.9, "Al": 0.0}, "threshold_shift_V": -1.623, "largest_force_left_eV_per_angstrom": 0.196, "dopants": {"Al": {"effective_coordination_number": 4.17, "oxygen_bond_angstrom": 1.803, "share_of_its_oxygens_on_Si": 0.0, "share_of_its_oxygens_on_Hf": 0.78}, "U": {"effective_coordination_number": 4.18, "oxygen_bond_angstrom": 1.993, "share_of_its_oxygens_on_Si": 0.19, "share_of_its_oxygens_on_Hf": 0.56}}, "Si_O_Si_bridges": 44, "oxygens_on_one_Si": 8, "O_O_bonds": 0}, "structure_from_the_learned_potentials": {"cell_angstrom": [10.5, 10.5, 30.0], "elements": "Si O Si Si Si O O O O Si O O Si O O O O O Si O O Si O O Si Si O Si O Si O O O O Si O O Si O Si O O O Si Si O Si Si Si O Si O O O Si O O O O O O O O Si O O O O O Si O O Hf O Hf O O O O O O Hf O O O Hf Hf O Hf O O Hf Hf Hf O O Hf O Hf O O Hf Hf Hf O Hf O O O Hf O O Hf Hf Hf O O O O O O Hf O O Hf O O O O O O O O O O Hf O O Hf Hf O O O O O O U O O U O O O O O U O Al U O O O O Al O O U O O O O O U", "tags": "00001001110001000001110011011001110110111000011011000011100110111100100022121212221221212222211121112112212222112212212112211122222111111211111111111111111111111111111111111", "positions_angstrom": [[8.664, 9.329, 6.299], [10.185, 8.838, 6.238], [7.684, 6.596, 6.152], [7.259, 2.282, 8.578], [7.281, 10.398, 13.143], [2.057, 10.131, 6.22], [5.978, 1.662, 7.785], [2.878, 5.333, 11.316], [4.676, 7.383, 11.963], [2.822, 2.443, 9.154], [9.453, 3.037, 5.306], [3.985, 9.291, 7.696], [4.941, 5.082, 6.326], [9.896, 10.17, 9.693], [10.035, 4.465, 7.555], [1.264, 8.725, 8.284], [8.048, 9.364, 7.82], [1.68, 3.224, 8.352], [7.469, 8.053, 8.619], [3.282, 9.344, 12.527], [3.62, 7.289, 9.603], [1.935, 10.227, 12.123], [6.226, 5.941, 5.809], [8.746, 0.332, 5.689], [5.338, 4.343, 9.214], [4.061, 6.323, 10.853], [8.416, 2.32, 7.463], [8.38, 10.238, 10.285], [4.28, 3.134, 9.27], [5.539, 1.998, 6.239], [4.389, 0.881, 5.968], [0.581, 9.582, 12.732], [0.289, 7.94, 10.784], [7.671, 1.109, 9.688], [3.386, 0.126, 7.01], [2.255, 2.742, 10.69], [0.659, 4.811, 10.06], [2.026, 5.938, 6.173], [3.546, 3.036, 14.266], [4.71, 9.024, 11.806], [6.842, 3.71, 9.183], [6.88, 1.986, 5.316], [7.811, 8.13, 5.551], [4.512, 8.522, 8.997], [0.859, 4.606, 8.469], [7.138, 8.637, 16.99], [0.37, 4.074, 14.136], [1.22, 8.806, 6.663], [1.688, 4.213, 11.205], [5.299, 5.348, 10.464], [9.922, 4.499, 5.926], [8.8, 5.603, 5.53], [1.813, 5.718, 7.774], [5.887, 7.891, 8.478], [0.228, 8.006, 12.451], [0.924, 4.094, 12.604], [5.884, 9.791, 12.572], [4.932, 5.23, 7.929], [3.539, 5.602, 5.707], [1.849, 10.089, 10.502], [4.378, 0.311, 14.833], [0.9, 5.006, 5.41], [4.754, 9.506, 10.266], [0.689, 9.18, 9.763], [7.771, 8.676, 10.095], [1.038, 2.785, 14.913], [4.967, 3.49, 6.015], [1.839, 7.519, 5.92], [2.144, 1.112, 12.879], [8.409, 1.913, 5.892], [7.998, 6.759, 7.767], [3.024, 1.074, 8.253], [6.401, 5.271, 23.168], [7.513, 3.521, 22.878], [7.481, 6.858, 20.464], [10.234, 0.019, 22.68], [0.809, 5.429, 14.931], [7.843, 1.772, 24.692], [1.276, 0.718, 16.413], [5.034, 1.768, 24.644], [10.233, 3.514, 22.676], [3.737, 0.018, 24.267], [7.588, 3.905, 16.664], [2.265, 0.018, 22.875], [7.514, 0.023, 22.879], [3.555, 6.229, 18.406], [1.149, 1.768, 23.157], [6.526, 5.228, 21.02], [1.151, 8.768, 23.16], [2.592, 8.769, 24.69], [2.592, 1.771, 24.683], [8.989, 3.518, 24.265], [1.151, 5.267, 23.158], [7.984, 2.633, 15.117], [1.61, 5.49, 18.768], [9.154, 1.58, 16.304], [6.402, 8.772, 23.166], [3.048, 7.579, 19.82], [0.8, 7.035, 20.206], [2.148, 9.168, 15.015], [4.985, 0.021, 22.684], [1.42, 9.216, 17.182], [3.188, 1.114, 18.512], [8.988, 0.021, 24.267], [7.845, 5.27, 24.694], [0.82, 5.828, 16.926], [10.286, 1.769, 24.637], [5.035, 5.27, 24.643], [2.263, 7.018, 22.876], [6.398, 1.772, 23.168], [3.1, 10.34, 20.17], [7.118, 6.657, 15.474], [3.737, 7.018, 24.268], [3.735, 3.518, 24.267], [8.597, 4.689, 18.018], [10.232, 7.017, 22.676], [5.035, 8.768, 24.64], [2.906, 4.639, 16.684], [2.592, 5.268, 24.689], [6.467, 1.919, 20.969], [3.881, 4.843, 19.828], [8.991, 7.019, 24.268], [7.845, 8.775, 24.694], [7.239, 6.226, 18.561], [2.079, 3.605, 20.224], [8.987, 2.748, 18.937], [4.984, 7.019, 22.684], [10.287, 5.267, 24.633], [4.984, 3.519, 22.685], [2.264, 3.52, 22.872], [10.287, 8.764, 24.636], [10.401, 4.017, 17.267], [2.419, 7.208, 16.668], [6.321, 8.512, 20.819], [5.305, 0.208, 18.752], [4.557, 9.002, 19.838], [9.353, 6.438, 20.078], [7.513, 7.022, 22.884], [5.31, 3.576, 20.592], [0.003, 1.981, 17.67], [3.326, 9.799, 17.493], [8.262, 0.05, 19.168], [0.582, 7.8, 18.31], [3.768, 2.05, 16.693], [1.255, 1.8, 20.996], [9.352, 6.286, 16.878], [2.98, 7.55, 14.486], [3.897, 5.949, 14.346], [6.198, 3.132, 18.753], [2.587, 1.423, 14.925], [6.592, 1.054, 16.598], [6.006, 3.608, 14.812], [5.06, 7.768, 18.327], [8.34, 10.343, 11.912], [7.234, 1.385, 13.724], [4.5, 4.119, 15.797], [9.434, 7.556, 13.298], [6.299, 7.008, 17.241], [8.629, 7.788, 15.374], [0.965, 0.197, 18.751], [0.924, 8.884, 21.02], [1.538, 7.201, 13.019], [3.776, 2.38, 20.082], [1.36, 0.042, 20.565], [7.492, 9.457, 14.474], [1.792, 2.68, 18.478], [5.61, 9.953, 16.236], [10.166, 8.769, 15.876], [1.248, 5.23, 21.11], [5.143, 5.648, 17.098], [4.856, 8.295, 15.562], [9.277, 3.778, 14.166], [7.181, 1.47, 18.976]]}, "structure_after_r2SCAN": {"cell_angstrom": [10.5, 10.5, 30.0], "elements": "Si O Si Si Si O O O O Si O O Si O O O O O Si O O Si O O Si Si O Si O Si O O O O Si O O Si O Si O O O Si Si O Si Si Si O Si O O O Si O O O O O O O O Si O O O O O Si O O Hf O Hf O O O O O O Hf O O O Hf Hf O Hf O O Hf Hf Hf O O Hf O Hf O O Hf Hf Hf O Hf O O O Hf O O Hf Hf Hf O O O O O O Hf O O Hf O O O O O O O O O O Hf O O Hf Hf O O O O O O U O O U O O O O O U O Al U O O O O Al O O U O O O O O U", "tags": "00001001110001000001110011011001110110111000011011000011100110111100100022121212221221212222211121112112212222112212212112211122222111111211111111111111111111111111111111111", "positions_angstrom": [[8.664, 9.329, 6.299], [10.185, 8.838, 6.238], [7.684, 6.596, 6.152], [7.259, 2.282, 8.578], [7.358, 10.473, 13.026], [2.057, 10.131, 6.22], [5.978, 1.662, 7.785], [2.957, 5.302, 11.253], [4.644, 7.446, 11.967], [2.836, 2.447, 9.144], [9.453, 3.037, 5.306], [3.985, 9.291, 7.696], [4.941, 5.082, 6.326], [9.9, 10.209, 9.586], [10.035, 4.465, 7.555], [1.264, 8.725, 8.284], [8.048, 9.364, 7.82], [1.68, 3.224, 8.352], [7.469, 8.053, 8.619], [3.33, 9.503, 12.466], [3.614, 7.302, 9.602], [1.917, 10.264, 12.107], [6.226, 5.941, 5.809], [8.746, 0.332, 5.689], [5.354, 4.361, 9.219], [4.097, 6.348, 10.841], [8.416, 2.32, 7.463], [8.404, 10.243, 10.223], [4.286, 3.158, 9.276], [5.539, 1.998, 6.239], [4.389, 0.881, 5.968], [0.612, 9.52, 12.695], [0.277, 7.961, 10.679], [7.658, 1.109, 9.677], [3.386, 0.126, 7.01], [2.282, 2.709, 10.686], [0.686, 4.78, 10.082], [2.026, 5.938, 6.173], [3.646, 3.023, 14.157], [4.736, 9.104, 11.778], [6.852, 3.715, 9.177], [6.88, 1.986, 5.316], [7.811, 8.13, 5.551], [4.512, 8.522, 8.997], [0.859, 4.606, 8.469], [7.298, 8.653, 16.797], [0.588, 4.199, 14.196], [1.22, 8.806, 6.663], [1.76, 4.192, 11.2], [5.359, 5.41, 10.445], [9.922, 4.499, 5.926], [8.8, 5.603, 5.53], [1.813, 5.718, 7.774], [5.887, 7.891, 8.478], [0.296, 7.959, 12.33], [1.158, 4.079, 12.68], [5.965, 9.827, 12.459], [4.932, 5.23, 7.929], [3.539, 5.602, 5.707], [1.813, 10.154, 10.484], [4.565, 0.346, 14.6], [0.9, 5.006, 5.41], [4.766, 9.537, 10.225], [0.685, 9.229, 9.721], [7.797, 8.674, 10.084], [1.16, 2.976, 15.177], [4.967, 3.49, 6.015], [1.839, 7.519, 5.92], [2.003, 1.151, 12.911], [8.409, 1.913, 5.892], [7.998, 6.759, 7.767], [3.024, 1.074, 8.253], [6.624, 5.178, 22.94], [7.736, 3.428, 22.65], [7.761, 6.774, 20.349], [10.458, -0.074, 22.452], [1.063, 5.61, 14.896], [8.067, 1.679, 24.464], [1.3, 0.65, 16.074], [5.258, 1.675, 24.416], [10.456, 3.421, 22.448], [3.96, -0.075, 24.039], [7.567, 3.989, 16.397], [2.488, -0.076, 22.647], [7.738, -0.07, 22.65], [3.738, 6.21, 18.242], [1.373, 1.675, 22.929], [6.77, 5.135, 20.796], [1.374, 8.675, 22.932], [2.816, 8.676, 24.462], [2.815, 1.678, 24.455], [9.212, 3.425, 24.037], [1.374, 5.174, 22.93], [8.081, 2.798, 14.826], [1.796, 5.526, 18.535], [9.192, 1.701, 15.982], [6.625, 8.679, 22.938], [3.256, 7.504, 19.701], [0.999, 6.939, 20.051], [2.258, 9.009, 14.803], [5.208, -0.072, 22.456], [1.547, 9.226, 16.989], [3.33, 1.046, 18.398], [9.212, -0.072, 24.039], [8.069, 5.176, 24.466], [0.784, 6.082, 16.896], [10.51, 1.676, 24.408], [5.259, 5.177, 24.415], [2.487, 6.925, 22.648], [6.622, 1.678, 22.939], [3.291, 10.231, 19.977], [7.183, 6.729, 15.174], [3.961, 6.924, 24.04], [3.958, 3.425, 24.039], [8.564, 4.667, 17.871], [10.455, 6.924, 22.448], [5.258, 8.675, 24.412], [3.291, 4.528, 16.606], [2.815, 5.175, 24.461], [6.678, 1.826, 20.696], [4.079, 4.768, 19.603], [9.214, 6.926, 24.04], [8.068, 8.682, 24.466], [7.308, 6.256, 18.44], [2.247, 3.495, 20.038], [9.139, 2.705, 18.557], [5.207, 6.926, 22.455], [10.51, 5.174, 24.405], [5.207, 3.426, 22.457], [2.487, 3.427, 22.644], [10.51, 8.671, 24.408], [10.446, 4.243, 17.149], [2.581, 7.215, 16.565], [6.599, 8.424, 20.628], [5.475, 0.115, 18.586], [4.792, 8.929, 19.78], [9.568, 6.232, 19.747], [7.736, 6.929, 22.656], [5.512, 3.521, 20.381], [0.214, 2.235, 17.113], [3.474, 9.907, 17.075], [8.426, -0.029, 18.866], [0.689, 7.808, 18.154], [3.918, 2.001, 16.523], [1.467, 1.691, 20.755], [9.272, 6.354, 16.7], [3.031, 7.377, 14.373], [3.977, 5.799, 14.203], [6.462, 3.17, 18.556], [2.771, 1.436, 14.842], [6.614, 1.058, 16.409], [6.121, 3.764, 14.395], [5.159, 7.877, 18.111], [8.454, 10.35, 11.837], [7.329, 1.495, 13.497], [4.822, 4.11, 15.661], [9.519, 7.454, 13.162], [6.451, 7.098, 17.123], [8.699, 7.817, 15.176], [1.282, 0.103, 18.516], [1.09, 8.795, 20.798], [1.663, 7.182, 12.796], [3.966, 2.32, 19.884], [1.534, -0.062, 20.362], [7.606, 9.549, 14.355], [1.918, 2.634, 18.266], [5.637, 9.94, 16.1], [10.354, 8.63, 15.72], [1.455, 5.136, 20.88], [5.32, 5.767, 16.858], [4.965, 8.288, 15.362], [9.489, 3.971, 14.115], [7.374, 1.411, 18.721]]}, "run_times": ["melt and quench of 2 cells with the learned potential PET-MAD, 64 runs (173 atoms): 2,999 to 6,741 s each on 4 vCPUs (AMD EPYC, Intel Xeon).", "r²SCAN relaxation, 126 runs (173 atoms): 633 to 6,068 s each on 16 vCPUs (AMD EPYC, Intel Xeon).", "HSE06 single point, 4 runs (173 atoms): 687 to 966 s each on 16 vCPUs (AMD EPYC, Intel Xeon)."]}